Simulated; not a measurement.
{"formula": "Nb3Br7Cl", "space_group": "P3m1", "property": "band gap", "method": {"name": "HSE06, without phonons or spin–orbit coupling", "program": "dft", "known_error": "We have no test on such magnets, and in our tests on 44 magnetic insulators of 3d metals HSE06 missed the measured gap by 0.7 eV on average."}, "notes": ["Whether the gap is direct is judged in the zone of the magnetic cell, which is twice as large as the crystal's primitive cell and folds its bands.", "An atomic sphere holds only a third to three quarters of a 4d or 5d ion's spin.", "The remaining notes are on the crystal's structure and ground state.", "r²SCAN+rVV10 can choose the wrong magnetic order, or give one to a crystal that really has none."], "structure": {"cell": {"a": 7.052, "c": 6.479}, "sites": [["Nb", "3d", 0.199, 0.801, 0], ["Br", "1a", 0, 0, 0.2167], ["Br", "3d", 0.5007, 0.4993, 0.2709], ["Br", "3d", 0.8309, 0.1691, 0.7745], ["Cl", "1b", "1/3", "2/3", 0.721]], "relaxed_in": "r²SCAN+rVV10", "starting_structure": "a calculated one from the Alexandria database"}, "values": {"band_gap_eV": 1.18, "gap_type": "indirect", "least_direct_gap_eV": 1.26, "sizes_of_the_largest_moments_within_atomic_spheres_μB": {"Nb": 0.17}}, "ground_state": {"method": "r²SCAN+rVV10", "program": "dft", "energy_above_hull_meV_per_atom": 5, "band_gap_eV": 0.59, "magnetic_order": "antiferromagnetic"}, "run_times": {"this_property": ["HSE06 single point with band energies (22 atoms, 18 k-points, bands at 3 k-points, spin-polarised): 2.9 min on 16 vCPUs (Intel Xeon)."]}}